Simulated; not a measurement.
{"formula": "Ba5(BO3)3F", "space_group": "Pnma", "property": "the gap, split-off energies, and Rashba and valley splittings of an insulator", "method": {"name": "a study of the band edges with spin–orbit coupling, starting from the crystal as relaxed in r²SCAN", "program": "dft", "settings": {"functional": "r2SCAN"}, "run_in": "r²SCAN with spin–orbit coupling", "as_run": ["The DFT code calculated the crystal again in r²SCAN with spin–orbit coupling, self-consistently and with no atom moved."], "in_general": "The DFT code finds the band edges self-consistently with spin–orbit coupling, on the ground state's structure. A Rashba or other linear coefficient is half the slope at which the spins' branches part, from where time reversal joins them. In r²SCAN, split-off energies lie typically 5% under the measurements in Carrier and Wei (arXiv:cond-mat/0403409). One giant Rashba splitting matches Sakano's photoemission (arXiv:1205.3005). The gaps are too narrow. The DFT code gives the levels and spins. Our own scripts take their differences and slopes, and take the crystal field out of a split-off energy by Hopfield's model."}, "notes": ["The DFT code calculated the crystal again in r²SCAN with spin–orbit coupling, self-consistently and with no atom moved.", "The crystal has an inversion, which with time reversal keeps every level twofold, so no band's spins are split."], "values": {"band_gap_with_spin–orbit_coupling_in_r²SCAN_in_eV": 4.63, "split-off_energy_of_the_valence_edge_in_r²SCAN_in_eV": null, "spin_splitting_at_the_valence_edge_in_r²SCAN_in_meV": 0, "linear_coefficient_of_the_valence_edge's_spin_splitting_in_r²SCAN_in_eV_Å": 0, "share_of_Rashba's_pattern_in_the_valence_edge's_spins_in_r²SCAN_in_%": 0, "share_of_the_valence_edge's_spins_on_one_axis_in_r²SCAN_in_%": null, "overall_share_of_the_valence_edge's_spins_on_one_axis_in_r²SCAN_in_%": null, "split-off_energy_of_the_conduction_edge_in_r²SCAN_in_eV": null, "spin_splitting_at_the_conduction_edge_in_r²SCAN_in_meV": 0, "linear_coefficient_of_the_conduction_edge's_spin_splitting_in_r²SCAN_in_eV_Å": 0, "share_of_Rashba's_pattern_in_the_conduction_edge's_spins_in_r²SCAN_in_%": 0, "share_of_the_conduction_edge's_spins_on_one_axis_in_r²SCAN_in_%": null, "overall_share_of_the_conduction_edge's_spins_on_one_axis_in_r²SCAN_in_%": null, "valley_splitting_of_the_valence_edge_in_r²SCAN_in_meV": 0}, "structure": {"cell": {"a": 7.634, "b": 14.835, "c": 10.304}, "sites": [["Ba", "4c", 0.2125, 0.25, 0.021], ["Ba", "8d", 0.0258, 0.6103, 0.2525], ["Ba", "8d", 0.2463, 0.1194, 0.3739], ["B", "4c", 0.2212, 0.25, 0.6145], ["B", "8d", 0.1986, 0.0403, 0.0602], ["O", "4c", 0.067, 0.25, 0.5452], ["O", "4c", 0.2194, 0.25, 0.7493], ["O", "4c", 0.3801, 0.25, 0.5507], ["O", "8d", 0.0919, 0.0892, 0.1429], ["O", "8d", 0.2211, 0.0374, 0.6048], ["O", "8d", 0.2252, 0.0681, 0.9332], ["F", "4c", 0.3958, 0.25, 0.2356]], "relaxed_in": "r²SCAN", "starting_structure": "a measured one from the Crystallography Open Database"}, "notes_on_the_results": {"notes": ["Band gap with the coupling: 4.63 eV, direct, at Γ, against 4.63 eV without it.", "Without the coupling, neither edge is a threefold level that lies clear of the other bands, so no split-off energy is given."]}, "run_times": {"this_calculation": ["r²SCAN+SOC single point with band energies (72 atoms, 12 k-points, with a search for the band edges over many further k-points): 3.3 min on 16 vCPUs (AMD EPYC)."]}}